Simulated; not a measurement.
{"formula": "ScZrAu2", "space_group": "Pm", "property": "optical response and colour of a metal", "method": {"name": "r²SCAN", "program": "dft", "known_error": "In our tests on 21 metals, its reflectance near 633 nm missed the measured one by 4 percentage points in the median, but by 19 to 28 in copper, TiN and AuAl₂, and in an earlier test by 38 in VN."}, "notes": ["The spectrum is that of independent particles, without local fields or spin–orbit coupling. The free electrons' damping isn't calculated, but taken as 0.1 eV. The transitions between bands are smeared by 0.1 eV, and their lifetimes, which would smooth peaks and dips, are left out.", "A reflectance is a flat surface's at normal incidence, and the colour is that of its mirror reflection in daylight. They and ε are means over polarisations. The film is free-standing and has that mean ε, and the sunlight is AM1.5G. The sphere is far smaller than the wavelength, and a value for a range is a mean over photon energy.", "r²SCAN puts the filled d bands of Au too high, so any transitions from them begin too low, in a true metal by some tenths of an eV.", "The lowest plasmon is taken as the first energy at which ε₁ rises through zero with an ε₂ under 2, or under 5 if that zero is sharp. The strongest peak of energy loss can lie far higher. Over 8 eV ε₁ often grazes zero, so the plasmon can be many eV wide, and another zero could have counted. Its energy hasn't been tested against measurement."], "values": {"unscreened_plasma_energy_of_free_electrons_eV": 3.19, "least_unscreened_plasma_energy_over_polarisations_eV": 2.0, "polarisation_of_plasmon_and_onset": "in the direction in which the crystal conducts best", "lowest_plasmon_eV": 13.17, "interband_onset_eV": null, "reflectance_percent": {"450 nm": 44, "550 nm": 52, "633 nm": 54, "650 nm": 54}, "permittivity_at_633_nm": {"ε1": -2.1, "ε2": 18}, "interband_ε2": {"0.5 eV": 43, "0.75 eV": 51, "1 eV": 38, "1.25 eV": 30, "1.5 eV": 25, "2 eV": 18, "3 eV": 11, "5 eV": 5.5}, "plasmonic_quality_−ε1/ε2_at_633_nm": 0.11, "colour_CIELAB": {"L*": 77, "a*": 1, "b*": 8, "C*": 8}, "sunlight_absorbed_by_an_opaque_piece_percent": 44, "daylight_through_a_10_nm_film_percent": 30, "width_of_hyperbolic_range_eV": 0.0, "absorption_of_a_small_sphere_in_water_um2_per_um3": {"400 to 700 nm": 19, "700 to 1350 nm": 5.3}, "mean_interband_ε2_from_800_to_2500_nm": 39}, "structure": {"cell": {"a": 3.465, "b": 4.432, "c": 5.472, "beta": 106.01}, "sites": [["Sc", "1a", 0, 0, 0], ["Zr", "1b", 0.2691, 0.5, 0.5713], ["Au", "1a", 0.7173, 0, 0.4618], ["Au", "1b", 0.5456, 0.5, 0.1057]], "relaxed_in": "r²SCAN", "starting_structure": "a calculated one, made by putting other elements into a structure from the Materials Project or the Crystallography Open Database and relaxing it with the learned potential PET-OMat"}, "ground_state": {"method": "r²SCAN", "program": "dft", "energy_above_hull_meV_per_atom": 12, "magnetic_order": "none"}, "notes_on_the_results": {"notes": ["The free electrons' plasma energy is 3.19 eV (4.4 along a, 2.7 along b and 2.0 perpendicular to the ab plane). The plasmon is given for light polarised in the direction in which the crystal conducts best. That polarisation's ε₁ first rises through zero at 2.76 eV, but with an ε₂ of 11 that is too damped to count as a plasmon. The lowest zero that is sharp, or has little loss, is the plasmon at 13.17 eV.", "Up to 8 eV, the mean ε₂ of the transitions between bands has local peaks of 56 at 0.7 eV and 9.1 at 6.6 eV. For light polarised in the direction in which the crystal conducts best, the ε₂ of the transitions between bands is already over 1 at 0.3 eV, the lowest energy that is looked at, so no onset is given. A clear window, in which it stays under 1 just above the plasmon, is looked for only where the plasmon lies under 5 eV.", "At 633 nm, by axis, ε is −4.7 + 20i at 32° from c, −1.8 + 17i at 48° from a and 0.33 + 17i along b. Depending on the polarisation, the reflectance runs from 51 to 59%, a contrast of 8 points.", "Between 0.5 and 5 eV, a small sphere of it in water absorbs with its most prominent peak at 4.72 eV, where its cross-section for each volume is 55 μm² per μm³ and ε is −1.6 + 5.8i for the polarisation that absorbs most. The sphere's plasmon needs ε₁ near −3.5 and a small ε₂.", "From 0.3 eV, the lowest energy that is looked at, to 1.47 eV, ε₁ is negative for one polarisation and positive for another, and that is the widest of several such stretches. But to count as hyperbolic it has to be larger in size than ε₂ in both, and no such range is 0.05 eV wide. Within that stretch it comes nearest at 0.40 eV, where ε is −53 + 68i along a and 31 + 40i perpendicular to the ab plane."]}, "run_times": {"this_property": ["r²SCAN single point with independent-particle optics (4 atoms, 728 k-points, 34 empty bands, k·p interpolation between the k-points): 31 min on 4 vCPUs (AMD EPYC)."]}}